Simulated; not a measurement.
{"material": "amorphous Mg₀.₅Ti₀.₅O₁.₀₉N₀.₂₇ on GaN", "family": "amorphous insulators on GaN and silicon carbide", "design": {"channel": "GaN", "host": "Mg", "guest": "Ti", "share": 0.5, "nitrogen": 0.2}, "what": "one cell of amorphous Mg₀.₅Ti₀.₅O₁.₀₉N₀.₂₇", "formula": "Mg25Ti25N14O54", "method": "Quenched from the melt with the learned potential PET-MAD, which also gave the vibrations, and relaxed with its cell in r²SCAN (our DFT code). The gap with vibrations is from one snapshot, so its difference from the gap at rest is noisy. A gap is at Γ. It passes over one filled level for every 20 anions, and up to as many empty ones that are spread over fewer than ten atoms. The optical permittivity is from r²SCAN in VASP.", "check_against_measurements": {"summary": "Barriers for holes were compared with 18 photoemission values from three groups, mostly of simple oxides on GaN. A change of insulator within one group's values was 0.63 eV off, against 1.03 eV for predicting no change, but among the metal oxides alone it was hardly better than predicting no change. Barriers for electrons failed the same check (1.6 eV off, no better than no change), and oxynitrides, the interface's own dipole and the other properties are unchecked.", "properties": {"barrier for holes": {"bar": "missed, with an error in a change of 0.63 eV, where 0.5 was allowed and predicting no change gives 1.03", "least_change_taken_as_resolved": "0.65 eV"}}, "failed": {"barrier for electrons": "an error in a change of 1.63 eV, against a bar of 0.50 and 1.60 for predicting no change"}}, "known_limit": "Against 12 measured cases on GaN and SiC, ten of this method's conduction edges were within about 0.8 eV, as often high as low. MgO's was about 3 eV too low, and that of an oxide of Al and Ti 1.5 eV too high. So a change in the barrier for electrons between insulators was no better than predicting none.", "caveats": ["By our own rule, a cell is partly crystallised if its cations' strongest Bragg peak is over half a perfect crystal's. Glassy ones have 0.15 to 0.4 of it, and some lie between.", "The hybrid's gaps of these glasses can miss those of real films by about 2 eV either way. Silica's is 9.9 eV against a measured 8.9 (Afanas'ev and Stesmans, 2000), and MgO's barriers on GaN are 2.3 eV for holes and 0.1 for electrons, against a measured 1.2 and 2.8 (Supardan and colleagues, 2019)."], "quench_ps": 13.8, "partly_crystallised": false, "density_g_cm3": 3.443, "optical_permittivity_zz": 4.658, "gap_ev": {"r2scan": 3.163, "hse06": 4.121, "dielectric_dependent_pbe0": 4.567, "dielectric_dependent_pbe0_with_vibrations": 4.298}, "cations": {"Mg": {"anions_around": 5.04, "median_bond_angstrom": 2.074}, "Ti": {"anions_around": 5.04, "median_bond_angstrom": 1.915}}, "largest_force_left_ev_angstrom": 0.049, "structure_from_learned_potential": {"lattice_angstrom": [[11.112, 0.0, 0.0], [0.0, 11.112, 0.0], [0.0, 0.0, 11.112]], "sites_fractional": [["Ti", 0.5337, 0.1704, 0.4191], ["Mg", 0.226, 0.4707, 0.5351], ["Ti", 0.9282, 0.8036, 0.6534], ["Mg", 0.4263, 0.7095, 0.6339], ["Ti", 0.8543, 0.6516, 0.887], ["O", 0.1699, 0.6231, 0.1617], ["O", 0.3317, 0.326, 0.8487], ["O", 0.2639, 0.6568, 0.5899], ["O", 0.6309, 0.8373, 0.6072], ["Ti", 0.1188, 0.478, 0.2478], ["N", 0.8838, 0.4012, 0.6874], ["Ti", 0.7356, 0.3994, 0.389], ["O", 0.9632, 0.5232, 0.1905], ["N", 0.8007, 0.1847, 0.7676], ["Ti", 0.3291, 0.5716, 0.1005], ["Mg", 0.5296, 0.398, 0.1929], ["O", 0.2766, 0.79, 0.3598], ["Mg", 0.7104, 0.7776, 0.4446], ["N", 0.2119, 0.4248, 0.0794], ["Ti", 0.0526, 0.3648, 0.6833], ["O", 0.6334, 0.5304, 0.2968], ["N", 0.0822, 0.7993, 0.5892], ["N", 0.2255, 0.6283, 0.894], ["O", 0.0118, 0.1353, 0.1236], ["O", 0.7994, 0.7176, 0.2796], ["N", 0.712, 0.6396, 0.7981], ["Ti", 0.8886, 0.0373, 0.7738], ["O", 0.7071, 0.0827, 0.0006], ["Ti", 0.2482, 0.1711, 0.5034], ["N", 0.6469, 0.8644, 0.1282], ["O", 0.8065, 0.3388, 0.2499], ["O", 0.4465, 0.9616, 0.1749], ["Ti", 0.1425, 0.6828, 0.7299], ["O", 0.5654, 0.7627, 0.3305], ["O", 0.8957, 0.3064, 0.0317], ["O", 0.9753, 0.0909, 0.3827], ["O", 0.5711, 0.3203, 0.3614], ["O", 0.4416, 0.4631, 0.0233], ["Mg", 0.3186, 0.0545, 0.0888], ["Ti", 0.5904, 0.9494, 0.285], ["O", 0.8409, 0.7158, 0.5451], ["Ti", 0.5054, 0.6144, 0.3532], ["Ti", 0.697, 0.6955, 0.1494], ["Mg", 0.0407, 0.9514, 0.4719], ["Mg", 0.9852, 0.2776, 0.4163], ["Ti", 0.3314, 0.3162, 0.0131], ["Mg", 0.9387, 0.6334, 0.3513], ["Mg", 0.0892, 0.5634, 0.006], ["Ti", 0.8388, 0.4364, 0.1142], ["O", 0.2697, 0.1619, 0.3464], ["O", 0.808, 0.7381, 0.0253], ["O", 0.538, 0.6746, 0.0688], ["O", 0.5593, 0.8539, 0.8932], ["Mg", 0.8826, 0.8783, 0.2704], ["O", 0.334, 0.7476, 0.0922], ["N", 0.9767, 0.6902, 0.7729], ["Mg", 0.3137, 0.9678, 0.3419], ["Mg", 0.1683, 0.154, 0.8457], ["O", 0.3755, 0.4107, 0.6188], ["O", 0.346, 0.9225, 0.9636], ["O", 0.6741, 0.443, 0.5605], ["O", 0.6458, 0.1252, 0.5253], ["Mg", 0.0795, 0.2836, 0.0663], ["Mg", 0.8161, 0.5506, 0.6052], ["O", 0.2876, 0.0942, 0.7354], ["Mg", 0.4145, 0.2286, 0.7178], ["Mg", 0.8926, 0.3341, 0.8619], ["N", 0.0179, 0.0379, 0.8785], ["O", 0.7143, 0.5318, 0.0653], ["O", 0.0642, 0.2949, 0.8297], ["O", 0.8545, 0.5003, 0.4297], ["Ti", 0.7607, 0.9174, 0.0077], ["O", 0.0808, 0.3169, 0.2665], ["Ti", 0.2321, 0.79, 0.9487], ["O", 0.4817, 0.1348, 0.9464], ["Mg", 0.8133, 0.0792, 0.4651], ["Mg", 0.6345, 0.1601, 0.8442], ["N", 0.1241, 0.5577, 0.3995], ["Ti", 0.7561, 0.2966, 0.6443], ["Ti", 0.484, 0.837, 0.0539], ["O", 0.8176, 0.2654, 0.4831], ["O", 0.4231, 0.2448, 0.1457], ["Mg", 0.2355, 0.9407, 0.6595], ["O", 0.0964, 0.8222, 0.034], ["Mg", 0.5747, 0.5589, 0.9314], ["Mg", 0.1105, 0.1271, 0.2664], ["O", 0.5425, 0.0685, 0.7224], ["Mg", 0.1699, 0.7999, 0.2064], ["N", 0.4864, 0.9914, 0.4165], ["Mg", 0.308, 0.4902, 0.7945], ["O", 0.6451, 0.3001, 0.0778], ["O", 0.6244, 0.1105, 0.2505], ["O", 0.4747, 0.5735, 0.7642], ["O", 0.5855, 0.3228, 0.7311], ["Ti", 0.1687, 0.7157, 0.4543], ["O", 0.5024, 0.5995, 0.516], ["O", 0.1882, 0.9812, 0.1935], ["Ti", 0.5315, 0.9736, 0.5866], ["O", 0.2035, 0.0088, 0.5024], ["O", 0.031, 0.8025, 0.3458], ["O", 0.9138, 0.9818, 0.6103], ["N", 0.1279, 0.2924, 0.5465], ["Ti", 0.5649, 0.166, 0.0903], ["O", 0.2021, 0.8329, 0.7906], ["N", 0.8852, 0.9524, 0.1064], ["Mg", 0.4223, 0.997, 0.8277], ["O", 0.2221, 0.1811, 0.0134], ["O", 0.1457, 0.5005, 0.6984], ["Mg", 0.8334, 0.1594, 0.1172], ["O", 0.406, 0.8844, 0.6533], ["O", 0.9269, 0.5137, 0.9471], ["O", 0.4126, 0.1925, 0.5376], ["Ti", 0.0357, 0.9907, 0.0419], ["O", 0.746, 0.9372, 0.3731], ["Ti", 0.6654, 0.8015, 0.7745], ["Ti", 0.5242, 0.4625, 0.6464], ["O", 0.3919, 0.5351, 0.2541], ["N", 0.8041, 0.8855, 0.8166]]}, "structure_after_r2scan": {"lattice_angstrom": [[11.36, 0.289, -0.163], [0.289, 11.159, -0.159], [-0.163, -0.159, 10.91]], "sites_fractional": [["Ti", 0.5244, 0.1718, 0.4226], ["Mg", 0.2265, 0.4674, 0.5392], ["Ti", 0.9376, 0.8016, 0.636], ["Mg", 0.417, 0.7026, 0.6564], ["Ti", 0.8674, 0.6596, 0.8712], ["O", 0.1557, 0.6255, 0.1609], ["O", 0.3232, 0.3195, 0.8501], ["O", 0.2653, 0.6488, 0.5867], ["O", 0.6581, 0.8566, 0.5986], ["Ti", 0.106, 0.4639, 0.2479], ["N", 0.8892, 0.3994, 0.6788], ["Ti", 0.7234, 0.3949, 0.3914], ["O", 0.9529, 0.5157, 0.1942], ["N", 0.8078, 0.1904, 0.77], ["Ti", 0.3091, 0.5752, 0.1155], ["Mg", 0.5033, 0.4004, 0.2164], ["O", 0.2754, 0.7809, 0.3561], ["Mg", 0.7197, 0.783, 0.4353], ["N", 0.192, 0.4147, 0.0863], ["Ti", 0.0564, 0.3686, 0.6924], ["O", 0.6261, 0.5227, 0.3085], ["N", 0.0869, 0.7976, 0.5822], ["N", 0.2204, 0.6251, 0.8943], ["O", 0.0196, 0.1431, 0.1182], ["O", 0.8006, 0.7146, 0.269], ["N", 0.7416, 0.6618, 0.7584], ["Ti", 0.8916, 0.0402, 0.7726], ["O", 0.7115, 0.1076, 0.0172], ["Ti", 0.2496, 0.163, 0.5125], ["N", 0.6463, 0.8716, 0.1207], ["O", 0.7916, 0.3175, 0.247], ["O", 0.4371, 0.9396, 0.1829], ["Ti", 0.1485, 0.6792, 0.7284], ["O", 0.5678, 0.7656, 0.3408], ["O", 0.8888, 0.3132, 0.0308], ["O", 0.9707, 0.0931, 0.3822], ["O", 0.5628, 0.3198, 0.3706], ["O", 0.4094, 0.4688, 0.0257], ["Mg", 0.3145, 0.0443, 0.0964], ["Ti", 0.584, 0.9537, 0.281], ["O", 0.8581, 0.7053, 0.5222], ["Ti", 0.506, 0.6249, 0.3646], ["Ti", 0.7098, 0.7029, 0.1272], ["Mg", 0.0444, 0.953, 0.4664], ["Mg", 0.9746, 0.2765, 0.4317], ["Ti", 0.3173, 0.3128, 0.0189], ["Mg", 0.9325, 0.6254, 0.3622], ["Mg", 0.0894, 0.5579, 0.9976], ["Ti", 0.83, 0.4287, 0.1312], ["O", 0.2654, 0.1591, 0.3521], ["O", 0.8116, 0.7506, 0.0081], ["O", 0.5523, 0.6731, 0.068], ["O", 0.556, 0.848, 0.8838], ["Mg", 0.8814, 0.8733, 0.2631], ["O", 0.3395, 0.7358, 0.0853], ["N", 0.9895, 0.7171, 0.7761], ["Mg", 0.3145, 0.9556, 0.3428], ["Mg", 0.1726, 0.1473, 0.8363], ["O", 0.3785, 0.419, 0.6288], ["O", 0.3514, 0.9197, 0.9627], ["O", 0.6738, 0.4417, 0.5647], ["O", 0.641, 0.1239, 0.5252], ["Mg", 0.0741, 0.2765, 0.0341], ["Mg", 0.8093, 0.5533, 0.6008], ["O", 0.2927, 0.0876, 0.7271], ["Mg", 0.4188, 0.2235, 0.7265], ["Mg", 0.8913, 0.347, 0.8603], ["N", 0.0273, 0.0364, 0.8733], ["O", 0.7299, 0.5371, 0.0543], ["O", 0.0634, 0.2938, 0.8417], ["O", 0.8483, 0.4843, 0.4236], ["Ti", 0.7599, 0.9354, 0.0102], ["O", 0.0699, 0.3164, 0.2896], ["Ti", 0.2402, 0.7867, 0.9458], ["O", 0.4899, 0.1387, 0.9448], ["Mg", 0.809, 0.0754, 0.4629], ["Mg", 0.6451, 0.1591, 0.84], ["N", 0.1207, 0.5534, 0.3998], ["Ti", 0.7597, 0.2995, 0.6447], ["Ti", 0.4887, 0.8302, 0.0491], ["O", 0.8087, 0.2567, 0.4853], ["O", 0.416, 0.2528, 0.1495], ["Mg", 0.2525, 0.9305, 0.6518], ["O", 0.1062, 0.8291, 0.0258], ["Mg", 0.5664, 0.5139, 0.9708], ["Mg", 0.1071, 0.1317, 0.2716], ["O", 0.5424, 0.0699, 0.7246], ["Mg", 0.1589, 0.8021, 0.2064], ["N", 0.4833, 0.995, 0.4168], ["Mg", 0.3211, 0.4868, 0.8088], ["O", 0.6094, 0.3393, 0.0681], ["O", 0.5972, 0.1138, 0.2475], ["O", 0.4858, 0.5644, 0.7855], ["O", 0.5918, 0.3231, 0.738], ["Ti", 0.1707, 0.709, 0.4478], ["O", 0.5046, 0.6054, 0.5294], ["O", 0.185, 0.9801, 0.1949], ["Ti", 0.5371, 0.9742, 0.5827], ["O", 0.2058, 0.0013, 0.4979], ["O", 0.0315, 0.805, 0.3401], ["O", 0.9115, 0.9775, 0.6066], ["N", 0.1271, 0.2838, 0.5595], ["Ti", 0.5648, 0.189, 0.0849], ["O", 0.2367, 0.8154, 0.7775], ["N", 0.8906, 0.9616, 0.1041], ["Mg", 0.4321, 0.9908, 0.8284], ["O", 0.2275, 0.1724, 0.0083], ["O", 0.144, 0.5024, 0.699], ["Mg", 0.8471, 0.1644, 0.1295], ["O", 0.425, 0.8772, 0.6484], ["O", 0.938, 0.5187, 0.9203], ["O", 0.4081, 0.1982, 0.5433], ["Ti", 0.0383, 0.9928, 0.0389], ["O", 0.7455, 0.9397, 0.3623], ["Ti", 0.6733, 0.8178, 0.7674], ["Ti", 0.5262, 0.4612, 0.6549], ["O", 0.3902, 0.5431, 0.2643], ["N", 0.7881, 0.9219, 0.8288]]}, "run_times": ["r²SCAN and HSE06 on the channel's crystal in our DFT code (4 atoms): 11 s on 16 vCPUs (Intel Xeon).", "melt, quench and vibrations of the glass with PET-MAD, 6 runs (118 atoms): 1,905 to 3,547 s each on 4 vCPUs (AMD EPYC).", "r²SCAN relaxation of the glass in our DFT code, 6 runs (118 atoms): 216 to 549 s each on 16 vCPUs (AMD EPYC).", "levels of the glass in our DFT code, once with HSE06 and twice with dielectric-dependent PBE0, 6 runs (118 atoms): 353 to 634 s each on 16 vCPUs (AMD EPYC).", "melt and quench of the insulator on the channel with PET-MAD, 10 runs (299 atoms): 1,092 to 2,667 s each on 16 vCPUs (AMD EPYC).", "r²SCAN relaxation of the stack in our DFT code, 10 runs (389 atoms): 417 to 727 s each on 16 vCPUs (AMD EPYC, Intel Xeon)."]}